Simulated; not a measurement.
{"material": "amorphous B₀.₉Sc₀.₁O₁.₅ on GaN", "family": "amorphous insulators on GaN and silicon carbide", "design": {"channel": "GaN", "host": "B", "guest": "Sc", "share": 0.1, "nitrogen": 0}, "what": "one periodic stack of amorphous B₀.₉Sc₀.₁O₁.₅ and GaN(0001), with two interfaces", "formula": "Ga120Sc5B49H18N120O90", "method": "Quenched from the melt with the learned potential PET-MAD, and partly relaxed in r²SCAN with the channel's inner planes held. The barriers use this stack's line-up, HSE06 edges for the channel, and dielectric-dependent PBE0 edges for the vibrating glass. The channel is two mirrored halves, whose backs are capped with hydrogen and face each other across a gap.", "check_against_measurements": {"summary": "Barriers for holes were compared with 18 photoemission values from three groups, mostly of simple oxides on GaN. A change of insulator within one group's values was 0.63 eV off, against 1.03 eV for predicting no change, but among the metal oxides alone it was hardly better than predicting no change. Barriers for electrons failed the same check (1.6 eV off, no better than no change), and oxynitrides, the interface's own dipole and the other properties are unchecked.", "properties": {"barrier for holes": {"bar": "missed, with an error in a change of 0.63 eV, where 0.5 was allowed and predicting no change gives 1.03", "least_change_taken_as_resolved": "0.65 eV"}}, "failed": {"barrier for electrons": "an error in a change of 1.63 eV, against a bar of 0.50 and 1.60 for predicting no change"}}, "known_limit": "Against 12 measured cases on GaN and SiC, ten of this method's conduction edges were within about 0.8 eV, as often high as low. MgO's was about 3 eV too low, and that of an oxide of Al and Ti 1.5 eV too high. So a change in the barrier for electrons between insulators was no better than predicting none.", "caveats": ["By our own rule, a cell is partly crystallised if its cations' strongest Bragg peak is over half a perfect crystal's. Glassy ones have 0.15 to 0.4 of it, and some lie between.", "The hybrid's gaps of these glasses can miss those of real films by about 2 eV either way. Silica's is 9.9 eV against a measured 8.9 (Afanas'ev and Stesmans, 2000), and MgO's barriers on GaN are 2.3 eV for holes and 0.1 for electrons, against a measured 1.2 and 2.8 (Supardan and colleagues, 2019)."], "quench_ps": 13.8, "partly_crystallised": false, "strongest_bragg_peak_of_the_cations": 0.201, "barriers_ev": {"electrons": 4.053, "holes": 2.693}, "r2scan_gap_at_one_k_point_ev": 1.569, "largest_force_left_ev_angstrom": 0.568, "structure_from_learned_potential": {"lattice_angstrom": [[9.567, 5.524, 0.0], [-9.567, 5.524, 0.0], [0.0, 0.0, 47.15]], "sites_fractional": [["Ga", 0.9916, 0.4891, 0.5926], ["Ga", 0.1652, 0.8348, 0.5943], ["Ga", 0.9931, 0.9935, 0.5945], ["Ga", 0.1739, 0.3342, 0.594], ["Ga", 0.3288, 0.6682, 0.5955], ["Ga", 0.3384, 0.1633, 0.5943], ["Ga", 0.5004, 0.5032, 0.5949], ["Ga", 0.663, 0.8303, 0.5958], ["Ga", 0.5102, 0.006, 0.5962], ["Ga", 0.6661, 0.342, 0.5966], ["Ga", 0.8369, 0.6656, 0.5961], ["Ga", 0.8371, 0.1784, 0.5972], ["N", 0.1591, 0.6629, 0.5819], ["N", 0.3386, 0.9965, 0.581], ["N", 0.1676, 0.1627, 0.583], ["N", 0.3342, 0.5039, 0.5815], ["N", 0.4973, 0.832, 0.5819], ["N", 0.4982, 0.3373, 0.5812], ["N", 0.6697, 0.6661, 0.5819], ["N", 0.8274, 0.0034, 0.583], ["N", 0.671, 0.1775, 0.5822], ["N", 0.8327, 0.5003, 0.5799], ["N", 0.9979, 0.832, 0.5806], ["N", 0.008, 0.3296, 0.58], ["Ga", 0.1655, 0.6662, 0.5402], ["Ga", 0.3347, 0.9992, 0.54], ["Ga", 0.1669, 0.1659, 0.5404], ["Ga", 0.3337, 0.5009, 0.54], ["Ga", 0.4997, 0.8334, 0.5405], ["Ga", 0.5007, 0.3344, 0.5402], ["Ga", 0.6677, 0.6665, 0.5405], ["Ga", 0.8318, 0.0009, 0.5409], ["Ga", 0.6676, 0.1688, 0.5408], ["Ga", 0.8325, 0.5001, 0.5397], ["Ga", 0.9991, 0.8323, 0.5399], ["Ga", 0.0005, 0.332, 0.5393], ["N", 0.0, 0.5, 0.5264], ["N", 0.1667, 0.8333, 0.5264], ["N", 0.0, 0.0, 0.5264], ["N", 0.1667, 0.3333, 0.5264], ["N", 0.3333, 0.6667, 0.5264], ["N", 0.3333, 0.1667, 0.5264], ["N", 0.5, 0.5, 0.5264], ["N", 0.6667, 0.8333, 0.5264], ["N", 0.5, 0.0, 0.5264], ["N", 0.6667, 0.3333, 0.5264], ["N", 0.8333, 0.6667, 0.5264], ["N", 0.8333, 0.1667, 0.5264], ["Ga", 0.0, 0.5, 0.4849], ["Ga", 0.1667, 0.8333, 0.4849], ["Ga", 0.0, 0.0, 0.4849], ["Ga", 0.1667, 0.3333, 0.4849], ["Ga", 0.3333, 0.6667, 0.4849], ["Ga", 0.3333, 0.1667, 0.4849], ["Ga", 0.5, 0.5, 0.4849], ["Ga", 0.6667, 0.8333, 0.4849], ["Ga", 0.5, 0.0, 0.4849], ["Ga", 0.6667, 0.3333, 0.4849], ["Ga", 0.8333, 0.6667, 0.4849], ["Ga", 0.8333, 0.1667, 0.4849], ["N", 0.1667, 0.6667, 0.4713], ["N", 0.3333, 1.0, 0.4713], ["N", 0.1667, 0.1667, 0.4713], ["N", 0.3333, 0.5, 0.4713], ["N", 0.5, 0.8333, 0.4713], ["N", 0.5, 0.3333, 0.4713], ["N", 0.6667, 0.6667, 0.4713], ["N", 0.8333, 1.0, 0.4713], ["N", 0.6667, 0.1667, 0.4713], ["N", 0.8333, 0.5, 0.4713], ["N", 0.0, 0.8333, 0.4713], ["N", 1.0, 0.3333, 0.4713], ["Ga", 0.1667, 0.6667, 0.4298], ["Ga", 0.3333, 1.0, 0.4298], ["Ga", 0.1667, 0.1667, 0.4298], ["Ga", 0.3333, 0.5, 0.4298], ["Ga", 0.5, 0.8333, 0.4298], ["Ga", 0.5, 0.3333, 0.4298], ["Ga", 0.6667, 0.6667, 0.4298], ["Ga", 0.8333, 1.0, 0.4298], ["Ga", 0.6667, 0.1667, 0.4298], ["Ga", 0.8333, 0.5, 0.4298], ["Ga", 0.0, 0.8333, 0.4298], ["Ga", 1.0, 0.3333, 0.4298], ["N", 0.0, 0.5, 0.4162], ["N", 0.1667, 0.8333, 0.4162], ["N", 0.0, 0.0, 0.4162], ["N", 0.1667, 0.3333, 0.4162], ["N", 0.3333, 0.6667, 0.4162], ["N", 0.3333, 0.1667, 0.4162], ["N", 0.5, 0.5, 0.4162], ["N", 0.6667, 0.8333, 0.4162], ["N", 0.5, 0.0, 0.4162], ["N", 0.6667, 0.3333, 0.4162], ["N", 0.8333, 0.6667, 0.4162], ["N", 0.8333, 0.1667, 0.4162], ["Ga", 0.0, 0.5, 0.3747], ["Ga", 0.1667, 0.8333, 0.3747], ["Ga", 0.0, 0.0, 0.3747], ["Ga", 0.1667, 0.3333, 0.3747], ["Ga", 0.3333, 0.6667, 0.3747], ["Ga", 0.3333, 0.1667, 0.3747], ["Ga", 0.5, 0.5, 0.3747], ["Ga", 0.6667, 0.8333, 0.3747], ["Ga", 0.5, 0.0, 0.3747], ["Ga", 0.6667, 0.3333, 0.3747], ["Ga", 0.8333, 0.6667, 0.3747], ["Ga", 0.8333, 0.1667, 0.3747], ["N", 0.1667, 0.6667, 0.3612], ["N", 0.3333, 1.0, 0.3612], ["N", 0.1667, 0.1667, 0.3612], ["N", 0.3333, 0.5, 0.3612], ["N", 0.5, 0.8333, 0.3612], ["N", 0.5, 0.3333, 0.3612], ["N", 0.6667, 0.6667, 0.3612], ["N", 0.8333, 1.0, 0.3612], ["N", 0.6667, 0.1667, 0.3612], ["N", 0.8333, 0.5, 0.3612], ["N", 0.0, 0.8333, 0.3612], ["N", 1.0, 0.3333, 0.3612], ["H", 0.3333, 1.0, 0.3395], ["H", 0.1667, 0.1667, 0.3395], ["H", 0.3333, 0.5, 0.3395], ["H", 0.5, 0.8333, 0.3395], ["H", 0.6667, 0.6667, 0.3395], ["H", 0.6667, 0.1667, 0.3395], ["H", 0.8333, 0.5, 0.3395], ["H", 0.0, 0.8333, 0.3395], ["H", 1.0, 0.3333, 0.3395], ["Ga", 0.9965, 0.5036, 0.9999], ["Ga", 0.16, 0.8271, 0.9995], ["Ga", 0.9969, 0.9978, 0.0073], ["Ga", 0.15, 0.323, 0.9996], ["Ga", 0.3294, 0.6649, 0.0038], ["Ga", 0.3319, 0.1667, 0.001], ["Ga", 0.4855, 0.4966, 0.9996], ["Ga", 0.664, 0.8302, 0.0022], ["Ga", 0.4943, 0.9918, 0.0001], ["Ga", 0.6538, 0.33, 0.9989], ["Ga", 0.8221, 0.6638, 0.999], ["Ga", 0.8269, 0.1679, 0.001], ["N", 0.1645, 0.6663, 0.015], ["N", 0.3282, 0.9948, 0.0128], ["N", 0.1639, 0.1641, 0.0145], ["N", 0.3171, 0.4907, 0.0139], ["N", 0.499, 0.8306, 0.0153], ["N", 0.4935, 0.3368, 0.0144], ["N", 0.6554, 0.66, 0.0141], ["N", 0.8305, 0.0005, 0.0146], ["N", 0.6579, 0.1628, 0.0129], ["N", 0.8239, 0.4977, 0.0122], ["N", 0.9924, 0.8283, 0.0138], ["N", 0.9911, 0.3344, 0.014], ["Ga", 0.166, 0.6664, 0.0557], ["Ga", 0.3327, 0.9989, 0.0546], ["Ga", 0.1684, 0.1682, 0.056], ["Ga", 0.3316, 0.4983, 0.0552], ["Ga", 0.5002, 0.8336, 0.0561], ["Ga", 0.5001, 0.3347, 0.0551], ["Ga", 0.6651, 0.6649, 0.0551], ["Ga", 0.8319, 0.0003, 0.0562], ["Ga", 0.6652, 0.1665, 0.0547], ["Ga", 0.8317, 0.4993, 0.0541], ["Ga", 0.9992, 0.8308, 0.0557], ["Ga", 0.9995, 0.3344, 0.055], ["N", 0.0, 0.5, 0.0687], ["N", 0.1667, 0.8333, 0.0687], ["N", 0.0, 0.0, 0.0687], ["N", 0.1667, 0.3333, 0.0687], ["N", 0.3333, 0.6667, 0.0687], ["N", 0.3333, 0.1667, 0.0687], ["N", 0.5, 0.5, 0.0687], ["N", 0.6667, 0.8333, 0.0687], ["N", 0.5, 0.0, 0.0687], ["N", 0.6667, 0.3333, 0.0687], ["N", 0.8333, 0.6667, 0.0687], ["N", 0.8333, 0.1667, 0.0687], ["Ga", 0.0, 0.5, 0.1102], ["Ga", 0.1667, 0.8333, 0.1102], ["Ga", 0.0, 0.0, 0.1102], ["Ga", 0.1667, 0.3333, 0.1102], ["Ga", 0.3333, 0.6667, 0.1102], ["Ga", 0.3333, 0.1667, 0.1102], ["Ga", 0.5, 0.5, 0.1102], ["Ga", 0.6667, 0.8333, 0.1102], ["Ga", 0.5, 0.0, 0.1102], ["Ga", 0.6667, 0.3333, 0.1102], ["Ga", 0.8333, 0.6667, 0.1102], ["Ga", 0.8333, 0.1667, 0.1102], ["N", 0.1667, 0.6667, 0.1237], ["N", 0.3333, 1.0, 0.1237], ["N", 0.1667, 0.1667, 0.1237], ["N", 0.3333, 0.5, 0.1237], ["N", 0.5, 0.8333, 0.1237], ["N", 0.5, 0.3333, 0.1237], ["N", 0.6667, 0.6667, 0.1237], ["N", 0.8333, 1.0, 0.1237], ["N", 0.6667, 0.1667, 0.1237], ["N", 0.8333, 0.5, 0.1237], ["N", 0.0, 0.8333, 0.1237], ["N", 1.0, 0.3333, 0.1237], ["Ga", 0.1667, 0.6667, 0.1652], ["Ga", 0.3333, 1.0, 0.1652], ["Ga", 0.1667, 0.1667, 0.1652], ["Ga", 0.3333, 0.5, 0.1652], ["Ga", 0.5, 0.8333, 0.1652], ["Ga", 0.5, 0.3333, 0.1652], ["Ga", 0.6667, 0.6667, 0.1652], ["Ga", 0.8333, 1.0, 0.1652], ["Ga", 0.6667, 0.1667, 0.1652], ["Ga", 0.8333, 0.5, 0.1652], ["Ga", 0.0, 0.8333, 0.1652], ["Ga", 1.0, 0.3333, 0.1652], ["N", 0.0, 0.5, 0.1788], ["N", 0.1667, 0.8333, 0.1788], ["N", 0.0, 0.0, 0.1788], ["N", 0.1667, 0.3333, 0.1788], ["N", 0.3333, 0.6667, 0.1788], ["N", 0.3333, 0.1667, 0.1788], ["N", 0.5, 0.5, 0.1788], ["N", 0.6667, 0.8333, 0.1788], ["N", 0.5, 0.0, 0.1788], ["N", 0.6667, 0.3333, 0.1788], ["N", 0.8333, 0.6667, 0.1788], ["N", 0.8333, 0.1667, 0.1788], ["Ga", 0.0, 0.5, 0.2203], ["Ga", 0.1667, 0.8333, 0.2203], ["Ga", 0.0, 0.0, 0.2203], ["Ga", 0.1667, 0.3333, 0.2203], ["Ga", 0.3333, 0.6667, 0.2203], ["Ga", 0.3333, 0.1667, 0.2203], ["Ga", 0.5, 0.5, 0.2203], ["Ga", 0.6667, 0.8333, 0.2203], ["Ga", 0.5, 0.0, 0.2203], ["Ga", 0.6667, 0.3333, 0.2203], ["Ga", 0.8333, 0.6667, 0.2203], ["Ga", 0.8333, 0.1667, 0.2203], ["N", 0.1667, 0.6667, 0.2339], ["N", 0.3333, 1.0, 0.2339], ["N", 0.1667, 0.1667, 0.2339], ["N", 0.3333, 0.5, 0.2339], ["N", 0.5, 0.8333, 0.2339], ["N", 0.5, 0.3333, 0.2339], ["N", 0.6667, 0.6667, 0.2339], ["N", 0.8333, 1.0, 0.2339], ["N", 0.6667, 0.1667, 0.2339], ["N", 0.8333, 0.5, 0.2339], ["N", 0.0, 0.8333, 0.2339], ["N", 1.0, 0.3333, 0.2339], ["H", 0.3333, 1.0, 0.2555], ["H", 0.1667, 0.1667, 0.2555], ["H", 0.3333, 0.5, 0.2555], ["H", 0.5, 0.8333, 0.2555], ["H", 0.6667, 0.6667, 0.2555], ["H", 0.6667, 0.1667, 0.2555], ["H", 0.8333, 0.5, 0.2555], ["H", 0.0, 0.8333, 0.2555], ["H", 1.0, 0.3333, 0.2555], ["O", 0.0185, 0.453, 0.7338], ["B", 0.7235, 0.0539, 0.8156], ["B", 0.3493, 0.6873, 0.9059], ["B", 0.6518, 0.9302, 0.7019], ["O", 0.3954, 0.2864, 0.8654], ["O", 0.2376, 0.7086, 0.9104], ["O", 0.1223, 0.7909, 0.9624], ["O", 0.2336, 0.4136, 0.8483], ["B", 0.1473, 0.7753, 0.7833], ["B", 0.3406, 0.417, 0.654], ["O", 0.4634, 0.5253, 0.6352], ["O", 0.9108, 0.8819, 0.8828], ["O", 0.9648, 0.139, 0.8453], ["O", 0.3465, 0.1881, 0.7221], ["Sc", 0.975, 0.0816, 0.8848], ["B", 0.9364, 0.8128, 0.7292], ["O", 0.8002, 0.9815, 0.7646], ["O", 0.0326, 0.0703, 0.6762], ["O", 0.4371, 0.5048, 0.9617], ["O", 0.6321, 0.7749, 0.6331], ["O", 0.2948, 0.8736, 0.856], ["O", 0.4756, 0.8078, 0.9211], ["O", 0.0142, 0.9513, 0.7183], ["O", 0.1214, 0.9068, 0.6809], ["B", 0.8605, 0.1175, 0.7703], ["O", 0.5375, 0.233, 0.8352], ["B", 0.9665, 0.1678, 0.9517], ["O", 0.2126, 0.8158, 0.7594], ["O", 0.3509, 0.1793, 0.9633], ["B", 0.7544, 0.1856, 0.8952], ["O", 0.3487, 0.727, 0.8303], ["O", 0.1923, 0.2145, 0.8906], ["B", 0.5079, 0.003, 0.7212], ["O", 0.2467, 0.0411, 0.8752], ["B", 0.5232, 0.3139, 0.8546], ["O", 0.5288, 0.8945, 0.7167], ["B", 0.9266, 0.6628, 0.8081], ["O", 0.7872, 0.344, 0.7484], ["O", 0.8079, 0.3121, 0.8854], ["O", 0.7999, 0.6901, 0.9612], ["O", 0.6915, 0.8356, 0.9631], ["Sc", 0.8595, 0.4837, 0.8617], ["O", 0.2834, 0.6624, 0.6333], ["O", 0.942, 0.0769, 0.9301], ["O", 0.3739, 0.6856, 0.9636], ["O", 0.0272, 0.3806, 0.666], ["B", 0.3844, 0.5695, 0.7443], ["B", 0.6525, 0.251, 0.7422], ["O", 0.8674, 0.6335, 0.8314], ["O", 0.6106, 0.0261, 0.6298], ["O", 0.6049, 0.2968, 0.9617], ["B", 0.7477, 0.7628, 0.9488], ["O", 0.3799, 0.9936, 0.7164], ["O", 0.0109, 0.5377, 0.9624], ["O", 0.5471, 0.4924, 0.7814], ["O", 0.5527, 0.2803, 0.751], ["B", 0.3099, 0.7581, 0.6532], ["Sc", 0.3306, 0.4381, 0.8842], ["B", 0.4205, 0.7013, 0.8507], ["O", 0.8263, 0.799, 0.746], ["O", 0.3999, 0.1573, 0.6295], ["O", 0.6214, 0.1252, 0.7303], ["O", 0.9741, 0.1753, 0.6392], ["B", 0.4171, 0.2458, 0.7466], ["B", 0.4145, 0.3809, 0.7862], ["O", 0.3251, 0.5504, 0.9219], ["B", 0.6276, 0.7866, 0.8212], ["B", 0.5565, 0.6586, 0.6478], ["B", 0.0691, 0.3096, 0.6489], ["B", 0.9091, 0.3412, 0.7447], ["B", 0.382, 0.1132, 0.7043], ["O", 0.4385, 0.8593, 0.6616], ["O", 0.9954, 0.6951, 0.7847], ["O", 0.9539, 0.9529, 0.6322], ["B", 0.7956, 0.5048, 0.6436], ["O", 0.0911, 0.2549, 0.9637], ["O", 0.6943, 0.9281, 0.8243], ["O", 0.973, 0.7182, 0.7249], ["O", 0.4651, 0.0487, 0.8836], ["O", 0.2004, 0.7614, 0.6685], ["O", 0.4997, 0.9414, 0.962], ["B", 0.929, 0.4053, 0.6529], ["O", 0.7903, 0.0839, 0.8915], ["O", 0.46, 0.1863, 0.9214], ["O", 0.4199, 0.1393, 0.6774], ["O", 0.4647, 0.5905, 0.7212], ["O", 0.0525, 0.5925, 0.8754], ["O", 0.3764, 0.6567, 0.878], ["B", 0.8184, 0.7701, 0.8967], ["B", 0.336, 0.9902, 0.8709], ["B", 0.664, 0.2388, 0.8269], ["O", 0.7552, 0.9214, 0.7152], ["O", 0.7772, 0.6334, 0.8888], ["O", 0.3527, 0.3892, 0.8105], ["B", 0.9846, 0.0598, 0.649], ["O", 0.7894, 0.3489, 0.8288], ["O", 0.222, 0.6404, 0.7156], ["B", 0.0534, 0.9758, 0.6907], ["O", 0.6372, 0.1048, 0.819], ["Sc", 0.1709, 0.7829, 0.7167], ["O", 0.6713, 0.4007, 0.6334], ["O", 0.4555, 0.6378, 0.7688], ["B", 0.7928, 0.9005, 0.7411], ["O", 0.3283, 0.4816, 0.6791], ["O", 0.5277, 0.5225, 0.8958], ["O", 0.6455, 0.1333, 0.9168], ["O", 0.7494, 0.7907, 0.9202], ["O", 0.1049, 0.2879, 0.8072], ["O", 0.1654, 0.8867, 0.6311], ["O", 0.359, 0.304, 0.6612], ["O", 0.2018, 0.3635, 0.6366], ["O", 0.8601, 0.6387, 0.634], ["B", 0.4468, 0.5747, 0.6925], ["B", 0.9858, 0.1941, 0.82], ["B", 0.6397, 0.53, 0.8849], ["O", 0.5631, 0.6632, 0.6769], ["B", 0.1616, 0.5229, 0.7306], ["O", 0.5435, 0.7082, 0.8434], ["B", 0.157, 0.8509, 0.6577], ["O", 0.8684, 0.4727, 0.6646], ["O", 0.0136, 0.6572, 0.9211], ["O", 0.2017, 0.8054, 0.8105], ["B", 0.5208, 0.1242, 0.9078], ["B", 0.3956, 0.2082, 0.6548], ["O", 0.9028, 0.3651, 0.6244], ["O", 0.8364, 0.1473, 0.9623], ["B", 0.5739, 0.9534, 0.6545], ["O", 0.8589, 0.1424, 0.8013], ["B", 0.2293, 0.3645, 0.8223], ["B", 0.4749, 0.2254, 0.95], ["B", 0.2802, 0.8014, 0.8318], ["B", 0.444, 0.8167, 0.9488], ["B", 0.1005, 0.6507, 0.9009], ["B", 0.0506, 0.6631, 0.9492], ["O", 0.638, 0.4274, 0.8664], ["O", 0.6513, 0.7261, 0.7989], ["O", 0.919, 0.2262, 0.753], ["O", 0.6742, 0.9848, 0.6753], ["B", 0.5537, 0.6195, 0.7824], ["O", 0.3502, 0.2712, 0.7682], ["Sc", 0.716, 0.9882, 0.9304], ["B", 0.2765, 0.175, 0.8776], ["B", 0.3799, 0.5695, 0.9484], ["O", 0.2426, 0.4836, 0.7461]]}, "structure_after_r2scan": {"lattice_angstrom": [[9.567, 5.524, 0.0], [-9.567, 5.524, 0.0], [0.0, 0.0, 47.15]], "sites_fractional": [["Ga", 0.9983, 0.4922, 0.5929], ["Ga", 0.167, 0.8354, 0.5938], ["Ga", 0.9969, 0.9939, 0.5948], ["Ga", 0.1705, 0.3336, 0.5949], ["Ga", 0.3321, 0.6712, 0.5953], ["Ga", 0.3418, 0.1621, 0.5963], ["Ga", 0.4979, 0.5025, 0.5942], ["Ga", 0.6647, 0.829, 0.5947], ["Ga", 0.5167, 0.0098, 0.5951], ["Ga", 0.6691, 0.3413, 0.5958], ["Ga", 0.8366, 0.6644, 0.5956], ["Ga", 0.8285, 0.1577, 0.5975], ["N", 0.1629, 0.6646, 0.5817], ["N", 0.3408, 0.9967, 0.581], ["N", 0.1712, 0.1642, 0.5837], ["N", 0.332, 0.5037, 0.5812], ["N", 0.5002, 0.8344, 0.5814], ["N", 0.4997, 0.3368, 0.582], ["N", 0.6685, 0.6635, 0.5816], ["N", 0.83, 0.9966, 0.5814], ["N", 0.6741, 0.1794, 0.581], ["N", 0.8374, 0.5004, 0.5803], ["N", 0.9984, 0.8314, 0.5806], ["N", 0.9996, 0.3239, 0.5813], ["Ga", 0.1661, 0.6666, 0.5401], ["Ga", 0.335, 0.9997, 0.5401], ["Ga", 0.1676, 0.1662, 0.541], ["Ga", 0.3331, 0.5008, 0.54], ["Ga", 0.4999, 0.8338, 0.5402], ["Ga", 0.5003, 0.3338, 0.5405], ["Ga", 0.6675, 0.6663, 0.5402], ["Ga", 0.8326, 0.0002, 0.5403], ["Ga", 0.6682, 0.169, 0.5402], ["Ga", 0.8334, 0.5001, 0.5398], ["Ga", 0.999, 0.8326, 0.5399], ["Ga", 0.9991, 0.3307, 0.5402], ["N", 0.0, 0.5, 0.5264], ["N", 0.1667, 0.8333, 0.5264], ["N", 0.0, 0.0, 0.5264], ["N", 0.1667, 0.3333, 0.5264], ["N", 0.3333, 0.6667, 0.5264], ["N", 0.3333, 0.1667, 0.5264], ["N", 0.5, 0.5, 0.5264], ["N", 0.6667, 0.8333, 0.5264], ["N", 0.5, 0.0, 0.5264], ["N", 0.6667, 0.3333, 0.5264], ["N", 0.8333, 0.6667, 0.5264], ["N", 0.8333, 0.1667, 0.5264], ["Ga", 0.0, 0.5, 0.4849], ["Ga", 0.1667, 0.8333, 0.4849], ["Ga", 0.0, 0.0, 0.4849], ["Ga", 0.1667, 0.3333, 0.4849], ["Ga", 0.3333, 0.6667, 0.4849], ["Ga", 0.3333, 0.1667, 0.4849], ["Ga", 0.5, 0.5, 0.4849], ["Ga", 0.6667, 0.8333, 0.4849], ["Ga", 0.5, 0.0, 0.4849], ["Ga", 0.6667, 0.3333, 0.4849], ["Ga", 0.8333, 0.6667, 0.4849], ["Ga", 0.8333, 0.1667, 0.4849], ["N", 0.1667, 0.6667, 0.4713], ["N", 0.3333, 1.0, 0.4713], ["N", 0.1667, 0.1667, 0.4713], ["N", 0.3333, 0.5, 0.4713], ["N", 0.5, 0.8333, 0.4713], ["N", 0.5, 0.3333, 0.4713], ["N", 0.6667, 0.6667, 0.4713], ["N", 0.8333, 1.0, 0.4713], ["N", 0.6667, 0.1667, 0.4713], ["N", 0.8333, 0.5, 0.4713], ["N", 0.0, 0.8333, 0.4713], ["N", 1.0, 0.3333, 0.4713], ["Ga", 0.1667, 0.6667, 0.4298], ["Ga", 0.3333, 1.0, 0.4298], ["Ga", 0.1667, 0.1667, 0.4298], ["Ga", 0.3333, 0.5, 0.4298], ["Ga", 0.5, 0.8333, 0.4298], ["Ga", 0.5, 0.3333, 0.4298], ["Ga", 0.6667, 0.6667, 0.4298], ["Ga", 0.8333, 1.0, 0.4298], ["Ga", 0.6667, 0.1667, 0.4298], ["Ga", 0.8333, 0.5, 0.4298], ["Ga", 0.0, 0.8333, 0.4298], ["Ga", 1.0, 0.3333, 0.4298], ["N", 0.0, 0.5, 0.4162], ["N", 0.1667, 0.8333, 0.4162], ["N", 0.0, 0.0, 0.4162], ["N", 0.1667, 0.3333, 0.4162], ["N", 0.3333, 0.6667, 0.4162], ["N", 0.3333, 0.1667, 0.4162], ["N", 0.5, 0.5, 0.4162], ["N", 0.6667, 0.8333, 0.4162], ["N", 0.5, 0.0, 0.4162], ["N", 0.6667, 0.3333, 0.4162], ["N", 0.8333, 0.6667, 0.4162], ["N", 0.8333, 0.1667, 0.4162], ["Ga", 0.0, 0.5, 0.3747], ["Ga", 0.1667, 0.8333, 0.3747], ["Ga", 0.0, 0.0, 0.3747], ["Ga", 0.1667, 0.3333, 0.3747], ["Ga", 0.3333, 0.6667, 0.3747], ["Ga", 0.3333, 0.1667, 0.3747], ["Ga", 0.5, 0.5, 0.3747], ["Ga", 0.6667, 0.8333, 0.3747], ["Ga", 0.5, 0.0, 0.3747], ["Ga", 0.6667, 0.3333, 0.3747], ["Ga", 0.8333, 0.6667, 0.3747], ["Ga", 0.8333, 0.1667, 0.3747], ["N", 0.1667, 0.6667, 0.3612], ["N", 0.3333, 1.0, 0.3612], ["N", 0.1667, 0.1667, 0.3612], ["N", 0.3333, 0.5, 0.3612], ["N", 0.5, 0.8333, 0.3612], ["N", 0.5, 0.3333, 0.3612], ["N", 0.6667, 0.6667, 0.3612], ["N", 0.8333, 1.0, 0.3612], ["N", 0.6667, 0.1667, 0.3612], ["N", 0.8333, 0.5, 0.3612], ["N", 0.0, 0.8333, 0.3612], ["N", 1.0, 0.3333, 0.3612], ["H", 0.3333, 1.0, 0.3395], ["H", 0.1667, 0.1667, 0.3395], ["H", 0.3333, 0.5, 0.3395], ["H", 0.5, 0.8333, 0.3395], ["H", 0.6667, 0.6667, 0.3395], ["H", 0.6667, 0.1667, 0.3395], ["H", 0.8333, 0.5, 0.3395], ["H", 0.0, 0.8333, 0.3395], ["H", 1.0, 0.3333, 0.3395], ["Ga", 0.0009, 0.5041, 0.9993], ["Ga", 0.1643, 0.828, 0.9987], ["Ga", 0.0005, 0.9989, 0.007], ["Ga", 0.157, 0.3284, 0.9996], ["Ga", 0.3346, 0.6672, 0.0033], ["Ga", 0.3364, 0.1672, 0.9994], ["Ga", 0.4915, 0.4983, 0.9996], ["Ga", 0.6698, 0.8314, 0.0016], ["Ga", 0.4983, 0.9936, 0.0002], ["Ga", 0.6584, 0.3297, 0.9981], ["Ga", 0.8267, 0.6643, 0.9985], ["Ga", 0.8323, 0.1688, 0.0003], ["N", 0.1691, 0.6674, 0.0147], ["N", 0.3314, 0.9958, 0.0126], ["N", 0.1686, 0.1661, 0.0137], ["N", 0.3235, 0.4941, 0.0138], ["N", 0.5043, 0.8318, 0.0151], ["N", 0.4976, 0.3367, 0.0138], ["N", 0.661, 0.6618, 0.0139], ["N", 0.8341, 0.0016, 0.0146], ["N", 0.6635, 0.1639, 0.0127], ["N", 0.828, 0.4982, 0.0118], ["N", 0.9968, 0.8293, 0.0134], ["N", 0.9953, 0.3353, 0.0139], ["Ga", 0.1666, 0.6666, 0.0554], ["Ga", 0.3329, 0.9991, 0.0544], ["Ga", 0.1692, 0.1686, 0.0556], ["Ga", 0.3322, 0.4988, 0.0552], ["Ga", 0.5008, 0.8337, 0.0559], ["Ga", 0.5004, 0.3345, 0.0548], ["Ga", 0.6657, 0.6652, 0.055], ["Ga", 0.8321, 0.0005, 0.0561], ["Ga", 0.6661, 0.1668, 0.0545], ["Ga", 0.8321, 0.4992, 0.0539], ["Ga", 0.9996, 0.8307, 0.0554], ["Ga", 0.9996, 0.3344, 0.0549], ["N", 0.0, 0.5, 0.0687], ["N", 0.1667, 0.8333, 0.0687], ["N", 0.0, 0.0, 0.0687], ["N", 0.1667, 0.3333, 0.0687], ["N", 0.3333, 0.6667, 0.0687], ["N", 0.3333, 0.1667, 0.0687], ["N", 0.5, 0.5, 0.0687], ["N", 0.6667, 0.8333, 0.0687], ["N", 0.5, 0.0, 0.0687], ["N", 0.6667, 0.3333, 0.0687], ["N", 0.8333, 0.6667, 0.0687], ["N", 0.8333, 0.1667, 0.0687], ["Ga", 0.0, 0.5, 0.1102], ["Ga", 0.1667, 0.8333, 0.1102], ["Ga", 0.0, 0.0, 0.1102], ["Ga", 0.1667, 0.3333, 0.1102], ["Ga", 0.3333, 0.6667, 0.1102], ["Ga", 0.3333, 0.1667, 0.1102], ["Ga", 0.5, 0.5, 0.1102], ["Ga", 0.6667, 0.8333, 0.1102], ["Ga", 0.5, 0.0, 0.1102], ["Ga", 0.6667, 0.3333, 0.1102], ["Ga", 0.8333, 0.6667, 0.1102], ["Ga", 0.8333, 0.1667, 0.1102], ["N", 0.1667, 0.6667, 0.1237], ["N", 0.3333, 1.0, 0.1237], ["N", 0.1667, 0.1667, 0.1237], ["N", 0.3333, 0.5, 0.1237], ["N", 0.5, 0.8333, 0.1237], ["N", 0.5, 0.3333, 0.1237], ["N", 0.6667, 0.6667, 0.1237], ["N", 0.8333, 1.0, 0.1237], ["N", 0.6667, 0.1667, 0.1237], ["N", 0.8333, 0.5, 0.1237], ["N", 0.0, 0.8333, 0.1237], ["N", 1.0, 0.3333, 0.1237], ["Ga", 0.1667, 0.6667, 0.1652], ["Ga", 0.3333, 1.0, 0.1652], ["Ga", 0.1667, 0.1667, 0.1652], ["Ga", 0.3333, 0.5, 0.1652], ["Ga", 0.5, 0.8333, 0.1652], ["Ga", 0.5, 0.3333, 0.1652], ["Ga", 0.6667, 0.6667, 0.1652], ["Ga", 0.8333, 1.0, 0.1652], ["Ga", 0.6667, 0.1667, 0.1652], ["Ga", 0.8333, 0.5, 0.1652], ["Ga", 0.0, 0.8333, 0.1652], ["Ga", 1.0, 0.3333, 0.1652], ["N", 0.0, 0.5, 0.1788], ["N", 0.1667, 0.8333, 0.1788], ["N", 0.0, 0.0, 0.1788], ["N", 0.1667, 0.3333, 0.1788], ["N", 0.3333, 0.6667, 0.1788], ["N", 0.3333, 0.1667, 0.1788], ["N", 0.5, 0.5, 0.1788], ["N", 0.6667, 0.8333, 0.1788], ["N", 0.5, 0.0, 0.1788], ["N", 0.6667, 0.3333, 0.1788], ["N", 0.8333, 0.6667, 0.1788], ["N", 0.8333, 0.1667, 0.1788], ["Ga", 0.0, 0.5, 0.2203], ["Ga", 0.1667, 0.8333, 0.2203], ["Ga", 0.0, 0.0, 0.2203], ["Ga", 0.1667, 0.3333, 0.2203], ["Ga", 0.3333, 0.6667, 0.2203], ["Ga", 0.3333, 0.1667, 0.2203], ["Ga", 0.5, 0.5, 0.2203], ["Ga", 0.6667, 0.8333, 0.2203], ["Ga", 0.5, 0.0, 0.2203], ["Ga", 0.6667, 0.3333, 0.2203], ["Ga", 0.8333, 0.6667, 0.2203], ["Ga", 0.8333, 0.1667, 0.2203], ["N", 0.1667, 0.6667, 0.2339], ["N", 0.3333, 1.0, 0.2339], ["N", 0.1667, 0.1667, 0.2339], ["N", 0.3333, 0.5, 0.2339], ["N", 0.5, 0.8333, 0.2339], ["N", 0.5, 0.3333, 0.2339], ["N", 0.6667, 0.6667, 0.2339], ["N", 0.8333, 1.0, 0.2339], ["N", 0.6667, 0.1667, 0.2339], ["N", 0.8333, 0.5, 0.2339], ["N", 0.0, 0.8333, 0.2339], ["N", 1.0, 0.3333, 0.2339], ["H", 0.3333, 1.0, 0.2555], ["H", 0.1667, 0.1667, 0.2555], ["H", 0.3333, 0.5, 0.2555], ["H", 0.5, 0.8333, 0.2555], ["H", 0.6667, 0.6667, 0.2555], ["H", 0.6667, 0.1667, 0.2555], ["H", 0.8333, 0.5, 0.2555], ["H", 0.0, 0.8333, 0.2555], ["H", 1.0, 0.3333, 0.2555], ["O", 0.0447, 0.4841, 0.7404], ["B", 0.7772, 0.0592, 0.8161], ["B", 0.3897, 0.7062, 0.9057], ["B", 0.6708, 0.9327, 0.6989], ["O", 0.4408, 0.2996, 0.8657], ["O", 0.2784, 0.7303, 0.9082], ["O", 0.135, 0.7908, 0.9613], ["O", 0.2837, 0.4438, 0.8483], ["B", 0.2243, 0.8376, 0.7803], ["B", 0.3314, 0.4075, 0.6496], ["O", 0.4607, 0.5298, 0.6339], ["O", 0.9473, 0.9065, 0.8829], ["O", 0.0033, 0.1642, 0.8455], ["O", 0.4275, 0.2382, 0.7274], ["Sc", 0.0156, 0.1061, 0.8851], ["B", 0.9786, 0.8546, 0.7288], ["O", 0.8217, 0.0121, 0.7596], ["O", 0.0522, 0.1051, 0.6738], ["O", 0.4531, 0.5104, 0.9616], ["O", 0.6222, 0.7787, 0.6322], ["O", 0.3063, 0.9103, 0.8458], ["O", 0.5102, 0.8211, 0.9226], ["O", 0.0387, 0.989, 0.716], ["O", 0.1564, 0.9542, 0.679], ["B", 0.9095, 0.1393, 0.7694], ["O", 0.5871, 0.2339, 0.8398], ["B", 0.9892, 0.1826, 0.9514], ["O", 0.2734, 0.8942, 0.7557], ["O", 0.3606, 0.1734, 0.9617], ["B", 0.7784, 0.1919, 0.8947], ["O", 0.4405, 0.7996, 0.8349], ["O", 0.2358, 0.2394, 0.8901], ["B", 0.5477, 0.0428, 0.7135], ["O", 0.2765, 0.0571, 0.8757], ["B", 0.5704, 0.3249, 0.8561], ["O", 0.5536, 0.9244, 0.7116], ["B", 0.0071, 0.7166, 0.8089], ["O", 0.8199, 0.321, 0.7557], ["O", 0.8287, 0.3196, 0.8858], ["O", 0.8122, 0.6897, 0.9603], ["O", 0.7109, 0.8415, 0.9626], ["Sc", 0.9028, 0.4922, 0.8606], ["O", 0.309, 0.6946, 0.6334], ["O", 0.9739, 0.0944, 0.9299], ["O", 0.3898, 0.692, 0.9632], ["O", 0.0269, 0.3821, 0.6736], ["B", 0.4145, 0.5931, 0.7451], ["B", 0.6899, 0.2394, 0.7457], ["O", 0.9388, 0.6498, 0.8297], ["O", 0.6634, 0.0414, 0.6249], ["O", 0.6148, 0.2909, 0.9608], ["B", 0.7678, 0.7695, 0.9482], ["O", 0.4252, 0.0409, 0.7071], ["O", 0.0206, 0.5366, 0.9618], ["O", 0.5698, 0.4884, 0.7751], ["O", 0.581, 0.226, 0.762], ["B", 0.3467, 0.8008, 0.6512], ["Sc", 0.3771, 0.4586, 0.8841], ["B", 0.4904, 0.7429, 0.8533], ["O", 0.87, 0.8337, 0.7467], ["O", 0.4228, 0.1412, 0.6299], ["O", 0.6662, 0.1658, 0.7209], ["O", 0.9698, 0.1958, 0.637], ["B", 0.4657, 0.2336, 0.7548], ["B", 0.4499, 0.3826, 0.7869], ["O", 0.3558, 0.5649, 0.9211], ["B", 0.6773, 0.7885, 0.8207], ["B", 0.5375, 0.6635, 0.6466], ["B", 0.0569, 0.3406, 0.6463], ["B", 0.9555, 0.3557, 0.7495], ["B", 0.4343, 0.1732, 0.7036], ["O", 0.4781, 0.9085, 0.6554], ["O", 0.0784, 0.7865, 0.7873], ["O", 0.9531, 0.9733, 0.6324], ["B", 0.8047, 0.5078, 0.6442], ["O", 0.1119, 0.2805, 0.9625], ["O", 0.7549, 0.9297, 0.8174], ["O", 0.0219, 0.765, 0.7239], ["O", 0.4726, 0.0249, 0.8833], ["O", 0.2455, 0.8142, 0.6676], ["O", 0.5065, 0.9485, 0.9623], ["B", 0.9616, 0.4428, 0.6601], ["O", 0.8237, 0.0972, 0.8909], ["O", 0.4724, 0.1706, 0.9206], ["O", 0.4488, 0.2269, 0.6779], ["O", 0.4583, 0.5737, 0.7198], ["O", 0.0969, 0.597, 0.8742], ["O", 0.433, 0.6829, 0.8789], ["B", 0.855, 0.7922, 0.8961], ["B", 0.3544, 0.9965, 0.8684], ["B", 0.7127, 0.24, 0.8303], ["O", 0.753, 0.8984, 0.714], ["O", 0.819, 0.6593, 0.8869], ["O", 0.3979, 0.4187, 0.8094], ["B", 0.9886, 0.0868, 0.6479], ["O", 0.835, 0.3554, 0.8285], ["O", 0.2344, 0.6649, 0.7159], ["B", 0.0797, 0.0154, 0.6884], ["O", 0.6921, 0.1057, 0.8247], ["Sc", 0.2172, 0.8301, 0.7146], ["O", 0.6963, 0.3871, 0.6336], ["O", 0.5139, 0.6652, 0.766], ["B", 0.8141, 0.9155, 0.7396], ["O", 0.3386, 0.4362, 0.6789], ["O", 0.5719, 0.5349, 0.8963], ["O", 0.6622, 0.1266, 0.9146], ["O", 0.7822, 0.8082, 0.9198], ["O", 0.151, 0.313, 0.8078], ["O", 0.1574, 0.8926, 0.6298], ["O", 0.3371, 0.2857, 0.6411], ["O", 0.1984, 0.3907, 0.6355], ["O", 0.8494, 0.6372, 0.6335], ["B", 0.434, 0.5568, 0.6914], ["B", 0.0309, 0.219, 0.8201], ["B", 0.6842, 0.5497, 0.8838], ["O", 0.5225, 0.6717, 0.6752], ["B", 0.1866, 0.5623, 0.7351], ["O", 0.6048, 0.7334, 0.8455], ["B", 0.1828, 0.887, 0.6567], ["O", 0.8813, 0.4959, 0.6674], ["O", 0.046, 0.656, 0.9193], ["O", 0.2963, 0.8126, 0.8011], ["B", 0.5319, 0.1073, 0.9068], ["B", 0.4076, 0.2187, 0.6501], ["O", 0.9884, 0.4266, 0.631], ["O", 0.8546, 0.1511, 0.9617], ["B", 0.619, 0.9698, 0.6501], ["O", 0.9071, 0.1554, 0.8004], ["B", 0.2764, 0.3918, 0.8224], ["B", 0.4857, 0.2156, 0.9489], ["B", 0.347, 0.8404, 0.8278], ["B", 0.4642, 0.8262, 0.9494], ["B", 0.1395, 0.6583, 0.8996], ["B", 0.068, 0.6625, 0.9482], ["O", 0.684, 0.4505, 0.8645], ["O", 0.6822, 0.7029, 0.8008], ["O", 0.9924, 0.255, 0.7546], ["O", 0.7085, 0.9846, 0.672], ["B", 0.5905, 0.6207, 0.7803], ["O", 0.3921, 0.2509, 0.7765], ["Sc", 0.7452, 0.9947, 0.929], ["B", 0.3172, 0.1933, 0.878], ["B", 0.3996, 0.5784, 0.9483], ["O", 0.2774, 0.5418, 0.7518]]}, "definitions": "The barrier for holes is the channel's valence edge less the insulator's, and that for electrons is the insulator's conduction edge less the channel's. By our own rule, the glass's valence edge passes over one filled level for every 20 anions, which in oxides usually puts it 0.2 to 0.7 eV under the highest, and with nitrogen can put it further. Its conduction edge passes over up to as many empty levels that are spread over fewer than ten atoms.", "run_times": ["r²SCAN and HSE06 on the channel's crystal (4 atoms): 11 s on 16 vCPUs (Intel Xeon).", "melt, quench and vibrations of the glass with PET-MAD, 6 runs (125 atoms): 2,809 to 3,180 s each on 4 vCPUs (AMD EPYC).", "r²SCAN relaxation of the glass in the DFT code, 6 runs (125 atoms): 286 to 665 s each on 16 vCPUs (AMD EPYC, Intel Xeon).", "levels of the glass in the DFT code, once with HSE06 and twice with dielectric-dependent PBE0, 6 runs (125 atoms): 244 to 574 s each on 16 vCPUs (AMD EPYC, Intel Xeon).", "melt and quench of the insulator on the channel with PET-MAD, 10 runs (312 atoms): 1,058 to 1,781 s each on 16 vCPUs (AMD EPYC).", "r²SCAN relaxation of the stack in the DFT code, 10 runs (402 atoms): 544 to 1,345 s each on 16 vCPUs (Intel Xeon)."]}